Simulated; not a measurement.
{"formula": "Sr2TaWO6", "space_group": "Fm-3m", "property": "a calculation that gave no result", "of": {"calculation": "the spins' linear response", "settings": {"transition": "Néel", "functional": "r2SCAN"}}, "method": {"name": "the spins' linear response, for the crystal as relaxed in r²SCAN+U (U = 3 eV on W)", "program": "dft"}, "notes": ["The remaining notes are on the crystal's structure and ground state.", "The gap in r²SCAN+U may be too narrow, but a U on Mo or W can also open a gap in a crystal that is really a metal.", "The magnetic orders were compared without spin–orbit coupling, which is strong on W, and can change which is lowest.", "r²SCAN+U can choose the wrong magnetic order, or give one to a crystal that really has none."], "caution": "The crystal's structure or ground state is in some doubt; see the notes after the results.", "structure": {"cell": {"a": 8.1}, "sites": [["Sr", "8c", 0.25, 0.25, 0.25], ["W", "4a", 0, 0, 0], ["Ta", "4b", 0.5, 0.5, 0.5], ["O", "24e", 0.2564, 0, 0]], "relaxed_in": "r²SCAN+U (U = 3 eV on W)", "starting_structure": "a guess, made by putting other elements into a known structure and scaling its cell"}, "ground_state": {"method": "r²SCAN+U", "program": "dft", "energy_above_hull_meV_per_atom": 74, "magnetic_order": "antiferromagnetic"}, "notes_on_the_results": {"notes": ["The calculation in r²SCAN gave no ordering temperature. The response leaves out the U with which the crystal was relaxed. In this calculation its electrons settled in a metallic state, which is probably not their lowest, so there are no values.", "The remaining notes are on the crystal's structure and ground state.", "The lowest calculated mixture of competing phases rests on the fitted energy of W, with which that metal's compounds are usually off by 0.1 eV for each of its atoms, and seldom by over 0.3. Alloys and other metal-rich compounds of W are left out in r²SCAN+U, and one of them might lower the mixture."]}, "run_times": {"this_calculation": ["r²SCAN single point (20 atoms, 64 k-points, spin-polarised, light settings): 26 s on 4 vCPUs (Intel Xeon)."]}}